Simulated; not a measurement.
{"formula": "BaSnV2O8", "space_group": "C2/m", "property": "relaxed structure and formation energy", "method": {"name": "r²SCAN", "program": "dft", "known_error": "On oxides and halides in our tests, it missed measured formation enthalpies by 0.07 eV per atom and volumes by 1% on average. Its competing phases and elements may have used any of our builds. Put on one zero, their energies agreed within 0.13 meV per atom in nine of ten, but about one magnetic run in fifty ended in another state."}, "notes": ["The values with spin–orbit coupling rest on a further run, with no atom moved. All the others leave it out.", "The hull is built from a list of measured and predicted phases of these elements, in the same method. Most of those were relaxed by a learned potential and then loosely by DFT, which in a few left the potential's cell as it was.", "In our tests the cohesive energies of 22 transition metals missed by 0.4 eV per atom on average, and a compound carries its elements' errors in proportion.", "A label such as O1 counts that element's sites, in the structure's order.", "Our list of phases has no other structure of this formula, so none was compared.", "In our tests on thirteen oxides of pentavalent V, the gap in r²SCAN was from 13% narrower than the measured one to 30% wider, and more often wider."], "caution": "Some of these results are doubtful; see the notes after them.", "values": {"formation_energy_eV_per_atom": -2.607, "energy_above_hull_meV_per_atom": 0, "cohesive_energy_eV_per_atom": 5.72, "band_gap_eV": 3.67, "gap_is_direct": false, "least_direct_gap_eV": 3.94, "density_g_per_cm3": 4.24, "volume_Å3_per_atom": 15.87, "magnetic_order": "none", "formation_energy_with_spin_orbit_eV_per_atom": -2.605, "band_gap_with_spin_orbit_eV": 3.67, "least_direct_gap_with_spin_orbit_eV": 3.94, "dimensions_of_bonding": 3, "is_polar": false, "nearest_neighbours_Å": {"V–O": 1.65, "Sn–O": 2.03, "Ba–O": 2.75}, "neighbours": {"Ba": "10 O (4 at 2.75, 2 at 2.82 and 4 at 3.34 Å)", "Sn": "6 O (2 at 2.03 and 4 at 2.05 Å) [SnO₆ octahedron, angles 85 to 95°]", "V": "4 O (1 at 1.65, 1 at 1.69 and 2 at 1.75 Å) [VO₄ tetrahedron, angles 107 to 114°]", "O1": "1 V at 1.69 Å and 1 Sn at 2.03 Å (V–O–Sn 144°)", "O2": "1 V at 1.65 Å and 3 Ba (1 at 2.82 and 2 at 3.34 Å)", "O3": "1 V at 1.75 Å, 1 Sn at 2.05 Å (V–O–Sn 133°) and 1 Ba at 2.75 Å"}, "shortest_distances_of_other_pairs_Å": {"Sn–V": 3.49, "Ba–V": 3.73, "Ba–Sn": 3.88}, "lowest_mixture_of_other_formulas": [{"formula": "BaV2O6", "space_group": "C222", "share_of_atoms": 0.75, "formation_energy_eV_per_atom": -2.843, "structure_is_from": "the Materials Project"}, {"formula": "SnO2", "space_group": "P4_2/mnm", "share_of_atoms": 0.25, "formation_energy_eV_per_atom": -1.869, "structure_is_from": "the Materials Project"}], "energy_above_that_mixture_meV_per_atom": -8}, "structure": {"cell": {"a": 8.68, "b": 5.67, "c": 7.754, "beta": 93.83}, "sites": [["Ba", "2a", 0, 0, 0], ["Sn", "2c", 0, 0, 0.5], ["V", "4i", 0.3736, 0, 0.7109], ["O", "4i", 0.2324, 0, 0.55], ["O", "4i", 0.3087, 0, 0.9066], ["O", "8j", 0.0158, 0.2444, 0.3065]], "relaxed_in": "r²SCAN", "before_relaxation": {"source": "a calculated one, made by putting other elements into a structure from the Materials Project or the Crystallography Open Database and relaxing it with the learned potential PET-OMat", "space_group": "C2/m", "cell": {"a": 9.007, "b": 5.749, "c": 7.859, "beta": 91.99}, "sites": [["Ba", "2a", 0, 0, 0], ["Sn", "2c", 0, 0, 0.5], ["V", "4i", 0.3643, 0, 0.7116], ["O", "4i", 0.2243, 0, 0.5567], ["O", "4i", 0.3, 0, 0.9106], ["O", "8j", 0.026, 0.2435, 0.3069]]}}, "notes_on_the_results": {"notes": ["A learned potential took the relaxation's first steps, and DFT finished it. Its relaxation looked for no distortion of lower symmetry, except any that an order of spins or orbitals brings. A separate calculation of its harmonic phonons, in the same method, gave an imaginary mode. That may mean that the crystal would distort at 0 K. These values are for the structure as given.", "Through its 10 O, Ba shares edges with 6 Ba, 2 Sn and 4 V, and corners with 2 V. Through its 6 O, Sn shares edges with 2 Ba, and corners with 6 V. Through its 4 O, V shares edges with 2 Ba, and corners with 1 Ba and 3 Sn.", "The formation energy is relative to bcc Ba, grey Sn, bcc V and O₂ molecules.", "The relaxed crystal is itself among the listed phases, one from our own calculations.", "No moments survive from a start with parallel spins.", "The band gap is indirect, from the zone-boundary point k = (0, 0, 0.5) to a point near k = (0, 0.61, 0). The least direct gap lies at a point near k = (1, 0.28, 0). Here k is in the reciprocal axes of the conventional cell."]}, "run_times": {"relaxation_and_ground_state": ["r²SCAN single point, 3 runs (12 atoms): from 6 s (36 k-points) to 18 s (196 k-points) on 4 vCPUs (Intel Xeon 6975P-C), summing to 35 s.", "r²SCAN relaxation (12 atoms, 48 k-points, 7 steps): 12 s on 4 vCPUs (Intel Xeon 6975P-C).", "r²SCAN single point with band energies, 4 runs (12 atoms, 48 k-points): from 5 s (bands at 17 k-points) to 22 s (bands at 104 k-points) on 4 vCPUs, summing to 47 s.", "r²SCAN+SOC single point with band energies (12 atoms, 36 k-points, bands at 13 k-points): 6 s on 16 vCPUs (Intel Xeon).", "Together these used 7.9 vCPU-minutes."]}}